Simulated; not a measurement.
{"formula": "V2Zn", "space_group": "Fmmm", "property": "plasma frequency and Fermi velocity", "method": {"name": "r²SCAN", "program": "The DFT code and BoltzTraP2 26.3.1", "known_error": "In our tests on 28 metals, its plasma frequencies missed the measured ones by 13% in the median and were mostly too high, most of all in the magnets Fe and FeSn, at 1.7 and 2.6 times the measured."}, "notes": ["BoltzTraP2 interpolated the bands from 832 irreducible k-points. The sums over the Fermi surface are at 300 K, without spin–orbit coupling. The plasma frequency is Drude's, unscreened. All electrons are taken to have one mean free path λ, which isn't calculated. Correlations that make electrons heavier are left out."], "structure": {"cell": {"a": 3.181, "b": 3.97, "c": 12.708}, "sites": [["V", "8i", 0, 0, 0.3301], ["Zn", "4a", 0, 0, 0]], "relaxed_in": "r²SCAN", "starting_structure": "a calculated one from the Alexandria database"}, "values": {"plasma_frequency_eV": 4.92, "rms_fermi_velocity_1e5_m_per_s": 4.28, "resistivity_times_mean_free_path_1e-16_ohm_m2": 9.57, "lowest_plasma_frequency_eV": 3.56, "highest_plasma_frequency_eV": 5.75, "resistivity_times_mean_free_path_along_best_axis_1e-16_ohm_m2": 7.05, "resistivity_times_mean_free_path_along_worst_axis_1e-16_ohm_m2": 18.5}, "ground_state": {"method": "r²SCAN", "program": "dft", "energy_above_hull_meV_per_atom": 0, "magnetic_order": "none"}, "notes_on_the_results": {"notes": ["The plasma frequency is 5.75 eV along a, 5.18 along b and 3.56 along c, with a root mean square of 4.92. On their own k-mesh, these sums have 0.68 states per eV and atom at the Fermi level.", "The resistivity times λ is 7.05 × 10⁻¹⁶ Ω m² along a, 8.51 along b and 18.5 along c, with a harmonic mean of 9.57."]}, "run_times": {"this_property": ["r²SCAN single point with band energies, 3 runs (3 atoms, 1,125 k-points): from 8 s (bands at 322 k-points) to 10 s (bands at 832 k-points) on 4 vCPUs (AMD EPYC), summing to 27 s.", "BoltzTraP2, band interpolation and Boltzmann transport, 2 runs (3 atoms, 4 bands): 9 s (322 irreducible k-points) and 10 s (832 irreducible k-points) on 4 vCPUs (AMD EPYC).", "Together these used 3.1 vCPU-minutes."]}}